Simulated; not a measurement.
{"formula": "La2Zr2O7", "space_group": "Cmc2_1", "property": "second-order optical susceptibility", "method": {"name": "r²SCAN perturbation theory to third order, for the electrons at low frequency with the ions held", "program": "The DFT code, with our own scripts for the figures over directions", "known_error": "In our tests on 17 crystals with gaps over 1.5 eV in r²SCAN, a main entry was typically 15% from the one measured with infrared light and at worst 3 times it, in NaNO₂, and small entries were far rougher."}, "notes": ["The response has local fields but no excitons, and keeps r²SCAN's own gap, which is about 4.3 eV on its k-mesh, though a mesh can miss the band edges.", "d is half of χ⁽²⁾, in Voigt's notation with x, y and z along a, b and c. Symmetry, and Kleinman's at low frequency, gives the entries that aren't listed, and all change sign in the inverted crystal.", "A powder's d is Kurtz and Perry's root mean square over orientations, which ignores phase matching. The largest d is a size, without its sign.", "Miller's ratio is the powder's d over the cube of the mean linear susceptibility.", "The remaining notes are on the crystal's structure and ground state.", "The gap in r²SCAN is typically 20 to 30% too narrow, by our tests."], "structure": {"cell": {"a": 4.087, "b": 27.558, "c": 5.79}, "sites": [["La", "4a", 0, 0.0566, 0], ["La", "4a", 0, 0.2161, 0.4416], ["Zr", "4a", 0, 0.3423, 0.4534], ["Zr", "4a", 0, 0.4461, 0.9679], ["O", "4a", 0, 0.0415, 0.4389], ["O", "4a", 0, 0.1483, 0.9399], ["O", "4a", 0, 0.2849, 0.6849], ["O", "4a", 0, 0.2898, 0.195], ["O", "4a", 0, 0.3901, 0.7405], ["O", "4a", 0, 0.4114, 0.2746], ["O", "4a", 0, 0.4861, 0.6374]], "relaxed_in": "r²SCAN", "starting_structure": "a guess, made by putting other elements into another crystal's structure, and relaxing or resizing it with learned potentials"}, "values": {"powder_d_pm_per_V": 0.75, "largest_d_with_pump_and_harmonic_polarised_alike_pm_per_V": 1.14, "light_polarised_for_that_d": "along c", "d_pm_per_V": {"d33": 1.14, "d31": -1.05, "d32": -0.24}, "refractive_indices_for_light_polarised": {"along a": 2.131, "along b": 2.084, "along c": 2.087}, "miller_ratio_pm_per_V": 0.019}, "ground_state": {"method": "r²SCAN", "program": "dft", "energy_above_hull_meV_per_atom": 70, "magnetic_order": "none"}, "notes_on_the_results": {"notes": ["The remaining notes are on the crystal's structure and ground state.", "The crystal lies 70 meV per atom above another structure of this formula, a measured one (COD 2002248) in space group Fd-3m."]}, "run_times": {"this_property": ["r²SCAN DFPT Raman tensors and χ⁽²⁾ with their ground state (22 atoms, 15 k-points, 40-point k-mesh for the density and further k-points of its own for the field's response): 3.9 min on 16 vCPUs (AMD EPYC)."]}}